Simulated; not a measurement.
{"fragment": "SiBr3CH3", "formula": "SiCH3Br3", "face": "TaSi₂(10-12)", "about": "Part of a network of reactions for the thermal atomic layer deposition of TaSi2 on itself. The slab was cut from the crystal at rev-vdW-DF2's lattice (a = 4.800, c = 6.586 Å), and is 7.6 Å thick, with its lowest 52% of atoms held and Si outermost. In rev-vdW-DF2 it had the lowest surface energy of 24 endings of 6 low-index faces that aren't polar, each in its smallest cell, at chemical potentials midway between those of the film's equilibria with its two neighbouring solids. In rev-vdW-DF2's tests of this slab with Cl, CO and an adatom, a finer k-mesh than the energies' moved an energy of adsorption by up to 0.009 eV (0.6%), a wider cell (where the site was the same) by 0.01 eV (0.7%), and more held layers by 0.06 eV (3.8%), where the percentages are of those energies' mean size.", "method": "Plane-wave PAW DFT. rev-vdW-DF2 made the structures and vibrations, from starts that learned potentials proposed, and r²SCAN+rVV10, optB88-vdW and RPBE are single points on those structures. optB88-vdW is close kin to rev-vdW-DF2, so their agreement shows little, and RPBE has no dispersion, so it binds large fragments too weakly. A star marks what is adsorbed. Each fragment is alone in its cell on a clean face, where a film that grows is crowded and rough. Energies are electronic, with no zero-point energy unless they say so. The slab is Ta27Si60, with its lowest 45 atoms held, in a cell of 1.53 nm² by 27.5 Å, with a dipole correction. Its k-mesh is 2×2 shifted for structures and 3×3 shifted for energies, which are extrapolated from a Gaussian smearing of 0.2 eV. Each energy had a search for lower electronic states. rev-vdW-DF2's also tested for a magnet, and the other methods have spin only where it found one. Free molecules and solids were relaxed in rev-vdW-DF2 too, in cells and meshes of their own, and each method has one cutoff for them and the slab. Atoms count as bonded within 1.22 times the sum of their covalent radii plus 0.1 Å, and hollows of different stacking aren't told apart. Wavenumbers are with the slab held still, so by the reduced mass the stretch of a bond to one of its atoms is too low, by up to about half where that atom is much the lighter.", "search": "The learned potential PET-MAD relaxed 112 starts, which were made by bringing the free molecule down onto the face, so a form that lies behind a barrier isn't among them. It then tried 96 changes to the lowest. Another learned potential relaxed 144 more starts. DFT relaxed 5 of the proposed structures.", "known_errors": ["Against 9 binding energies of H, O and small molecules on Ru, Rh and Ir, derived from measurements, the mean absolute error was 0.33 eV (29% of the mean size) in rev-vdW-DF2, 0.49 (43%) in r²SCAN+rVV10, 0.33 (29%) in optB88-vdW and 0.29 (25%) in RPBE. In rev-vdW-DF2, all of them were too strong. RPBE's error is mostly that of NH₃ and two alkanes, which it binds too weakly or not at all. In rev-vdW-DF2, 7 differences between them of over 0.2 eV (0.61 on average) were 25% off, and 100% had the right sign. So rev-vdW-DF2 missed our pass mark (0.2 eV and 25%, with differences under 50% off and 85% right in sign). Trends between faces are barely tested. No measured case had a halogen, a precursor or a large ligand, or was on Mo or a compound.", "A random 75 early fragments were searched again, about three times as hard and from another seed. In rev-vdW-DF2 that found a state over 0.1 eV lower (3% of a mean formation energy) in 6 of them, by at most 0.8 eV. The larger ones among them had had about 50 to 65 starts on PET-MAD, where later ones have 112."], "adsorption_energy_eV": {"reaction": "SiBr3CH3(g) → SiBr3CH3*", "rev-vdW-DF2": -0.52, "r²SCAN+rVV10": -0.53, "optB88-vdW": -0.64, "RPBE": 0.27, "range": "0.91 eV, 186% of their mean size (0.12 eV without RPBE)", "signs": "differ, but only by RPBE's"}, "formation_energy_eV": {"reaction": "CH4(g) + SiH4(g) + 3 HBr(g) → SiBr3CH3* + 4 H2(g)", "rev-vdW-DF2": -2.76, "r²SCAN+rVV10": -2.88, "optB88-vdW": -2.96, "RPBE": -1.59, "range": "1.37 eV, 54% of their mean size (0.20 eV without RPBE)", "signs": "agree"}, "desorption": {"about": "Whole, by detailed balance with an ideal gas, assuming that every collision sticks with no barrier, on 15 sites a nm². It may react sooner. The adsorbate's atoms vibrate harmonically on a rigid slab, with imaginary modes and those under 50 cm⁻¹ raised to that, which understates the entropy of what is loosely bound.", "°C": [200, 300, 400], "rev-vdW-DF2_zero_point_change_on_adsorbing_eV": 0.02, "free_energy_of_adsorption_at_10_Pa_eV": {"rev-vdW-DF2": [0.78, 1.04, 1.29], "r²SCAN+rVV10": [0.77, 1.03, 1.28], "optB88-vdW": [0.66, 0.92, 1.17]}, "log10_rate_constant_per_s": {"rev-vdW-DF2": [12.0, 12.8, 13.3], "r²SCAN+rVV10": [11.9, 12.7, 13.2], "optB88-vdW": [10.7, 11.7, 12.4], "range": [1.3, 1.1, 0.9]}, "unbound_at_this_structure_or_too_weakly_bound_for_a_rate_in": ["RPBE"]}, "in_rev-vdW-DF2": {"bonded": "no bond to the slab", "bonds_to_the_slab_Å": "none, and the nearest contact is 3.58 Å", "own_bonds_Å": {"C1–H2": 1.1, "C1–H3": 1.1, "C1–H4": 1.1, "C1–Si5": 1.85, "Si5–Br6": 2.23, "Si5–Br7": 2.23, "Si5–Br8": 2.23}, "bader_charge_e": -0.02, "bader_charges_e": {"C1": -0.73, "H2": 0.04, "H3": 0.04, "H4": 0.04, "Si5": 2.56, "Br6": -0.66, "Br7": -0.66, "Br8": -0.66}, "work_function_eV": {"clean": 4.94, "with_it": 4.39}, "largest_move_of_a_slab_atom_Å": 0.03, "wavenumbers_cm-1": "6 12 16 21 29 30 95 97 149 165 171 176 300 431 437 720 788 788 1239 1397 1398 2952 3041 3042", "poses_and_their_eV_above_it_on_the_structures_mesh": [["no bond to the slab", 0.0], ["no bond to the slab", 0.02], ["no bond to the slab", 0.05]], "structure_Å": "C1 0.00 0.00 5.56; H2 0.94 -0.49 5.86; H3 -0.04 1.00 6.01; H4 -0.85 -0.59 5.93; Si5 -0.09 0.13 3.71; Br6 -0.01 -1.89 2.78; Br7 -1.97 1.13 3.08; Br8 1.64 1.32 2.95"}, "run_times": ["a search for a fragment's poses with the learned potential PET-MAD (95 atoms): 535 s on 16 vCPUs (AMD EPYC).", "relaxations with a learned potential, and not DFT (95 atoms): 17 s on one shared H100.", "rev-vdW-DF2 relaxation of a slab, 6 runs (87 to 95 atoms): 36 to 1,288 s each on 16 vCPUs (AMD EPYC, Intel Xeon).", "rev-vdW-DF2 single point on a slab, with a search for lower electronic states, 3 runs (87 to 95 atoms): 43 to 578 s each on 16 vCPUs (AMD EPYC).", "r²SCAN+rVV10 single point on a slab, with a search for lower electronic states, 2 runs (87 to 95 atoms): 309 to 831 s each on 16 vCPUs (AMD EPYC, Intel Xeon).", "optB88-vdW single point on a slab, with a search for lower electronic states, 2 runs (87 to 95 atoms): 66 to 106 s each on 16 vCPUs (AMD EPYC).", "RPBE single point on a slab, with a search for lower electronic states, 2 runs (87 to 95 atoms): 67 to 133 s each on 16 vCPUs (AMD EPYC).", "rev-vdW-DF2 force constants of an adsorbate by finite differences in the DFT code, 2 runs (95 atoms): 477 to 541 s each on 16 vCPUs (AMD EPYC)."]}